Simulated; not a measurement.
{"material": "amorphous SiO₂/largely crystalline HfO₂ with an oxide layer of 75% P and 25% Pa", "family": "dipole layers between amorphous silica and largely crystalline hafnia", "design": {"dopant": "P", "codopant": "Pa", "share": 25}, "added_cations_1e14_per_cm2": {"P": 5.44, "Pa": 1.81}, "method": "Learned potentials made this structure. NEP89 quenched the two films, and PET-MAD relaxed them, and then, with every mass set to 25 u, melted the middle of the stack at 5000 K, held it at 3200 K for 4.5 ps, cooled it to 1400 K in 9 ps and then to 100 K, and relaxed it. r²SCAN at 500 eV (PAW, Γ point, dipole correction) then relaxed it for up to 12 steps, towards 0.12 eV/Å. Atoms tagged 0 stayed where the potentials put them, and those tagged 2 moved as one body. The undoped stacks' and crystalline oxides' values were calculated beforehand in the DFT code, with the same PAW files. A threshold shift is the vacuum step of a blank, which is the same stack with a layer of HfO₂, less this stack's. In trials with P alone, no chain of bonds joined the silica to the hafnia in 3 of 16 cells. The shift of such a cell is that of two separate faces with the oxide between them, and not of a bonded gate stack.", "check_against_measurements": "This method missed its check: for six elements, differences between mean shifts were 0.32 V off, where 0.25 was allowed and predicting no change gives 0.44. That supports a large change's direction, and not its size. The other quantities are unchecked. No measured shift was compared for P. No measured shift was compared for Pa.", "limits": "There is no silicon channel, gate metal or fixed charge, and the layer was put at the interface by hand. The potentials have no explicit long-range electrostatics. PET-MAD's energies favour large dipoles more than r²SCAN's do, so it probably exaggerates differences between layers. The slab's free faces can set its gap. The melt's height is fixed by an assumed volume for each oxide, which the added thickness mostly repeats.", "note": "This is one small glass. Its step scatters from glass to glass by 0.6 to 1.2 V, depending on the layer, so only the mean of many is a prediction. A state's shares are as the DFT code divides it among the atoms, and another division would give other shares.", "zero_of_the_shifts": "The blank only adds HfO₂ to HfO₂, which should shift nothing, yet its vacuum step lies 0.26 ± 0.05 V from that of the stack with no layer, for an unknown cause. So the zero of these shifts is unsure by about that much, and those from the blank were mostly more negative than the measured ones.", "threshold_shift_of_all_cells_V": {"mean": -0.594, "standard_error": 0.094, "cells": 126, "mean_from_the_stack_with_no_layer": -0.326}, "r2SCAN": {"vacuum_step_hafnia_less_silica_eV": -1.02, "slab_gap_eV": 2.435, "highest_filled_state_shares": {"O": 0.96, "Si": 0.0, "Hf": 0.04, "P": 0.0, "Pa": 0.0}, "lowest_empty_state_shares": {"O": 0.08, "Si": 0.0, "Hf": 0.0, "P": 0.0, "Pa": 0.92}, "threshold_shift_V": -0.625, "largest_force_left_eV_per_angstrom": 0.083, "dopants": {"P": {"effective_coordination_number": 3.97, "oxygen_bond_angstrom": 1.54, "share_of_its_oxygens_on_Si": 0.17, "share_of_its_oxygens_on_Hf": 0.58}, "Pa": {"effective_coordination_number": 5.32, "oxygen_bond_angstrom": 2.165, "share_of_its_oxygens_on_Si": 0.42, "share_of_its_oxygens_on_Hf": 0.08}}, "Si_O_Si_bridges": 43, "oxygens_on_one_Si": 10, "O_O_bonds": 0}, "structure_from_the_learned_potentials": {"cell_angstrom": [10.5, 10.5, 30.0], "elements": "O O O O O O Si Si Si O O O Si O Si Si Si Si O O O O O Si O O O Si O O Si O O O Si O O O Si O O Si O O O O O Si Si O Si O O O O O Si O O Si O Si O Si Si Si O O Si O O O O Hf Hf O Hf Hf O O Hf O O O Hf O O O O O O O Hf O Hf O O O O O Hf Hf O O O Hf Hf Hf O Hf O Hf O O O Hf O Hf O O O O O Hf O O O O O Hf O O Hf O Hf O O O Hf O O Hf Hf O O O O O P O P P O O O O O O O Pa P O O O O O O P Pa O P O", "tags": "1100110000001101000110000111010110110110110000010000101110000101010101111222211212222121212221212122212221121111211212122121111222121111111122121111111111111111111111111111", "positions_angstrom": [[10.014, 8.909, 15.171], [3.987, 5.039, 10.618], [2.245, 6.961, 5.846], [9.739, 0.756, 5.059], [2.494, 0.4, 16.858], [7.868, 9.995, 8.926], [4.377, 3.445, 6.627], [8.325, 4.834, 6.407], [2.793, 5.748, 6.774], [3.972, 4.904, 5.995], [1.731, 2.239, 8.697], [9.006, 8.667, 5.387], [4.23, 10.498, 13.194], [3.691, 9.05, 12.697], [6.05, 4.673, 8.635], [9.125, 10.256, 9.939], [5.438, 9.182, 6.463], [8.047, 7.608, 6.184], [8.058, 1.578, 6.83], [2.185, 1.91, 14.96], [3.552, 7.571, 10.5], [2.16, 9.079, 7.596], [0.265, 2.458, 6.636], [9.608, 6.411, 8.418], [4.755, 3.789, 8.187], [7.242, 4.094, 9.634], [1.435, 5.041, 14.222], [6.813, 0.366, 11.743], [3.973, 8.956, 5.788], [3.71, 3.98, 12.993], [6.451, 1.424, 6.707], [9.763, 1.195, 9.631], [4.552, 6.515, 12.683], [10.213, 9.863, 7.266], [8.768, 4.428, 10.211], [10.052, 3.625, 9.637], [1.187, 9.284, 5.189], [5.624, 6.159, 9.144], [4.627, 4.974, 12.149], [9.506, 5.06, 7.52], [9.179, 5.988, 9.921], [3.438, 7.578, 12.146], [5.422, 9.258, 8.106], [1.712, 4.614, 7.246], [3.032, 2.526, 6.513], [6.487, 8.022, 6.057], [5.645, 2.652, 5.995], [4.055, 6.338, 9.563], [9.346, 2.083, 5.97], [3.34, 6.514, 8.086], [2.411, 8.58, 6.06], [6.914, 4.845, 7.254], [3.422, 1.232, 12.596], [8.411, 7.38, 7.793], [10.451, 9.295, 9.692], [8.32, 10.209, 11.423], [0.452, 2.285, 9.792], [0.404, 7.352, 8.19], [8.251, 6.157, 5.47], [1.647, 2.975, 7.268], [6.047, 0.08, 5.904], [8.908, 9.955, 15.798], [5.942, 1.275, 8.24], [7.361, 3.385, 12.491], [10.173, 9.781, 5.645], [6.272, 10.342, 8.961], [8.738, 3.546, 5.486], [5.844, 10.443, 10.502], [0.667, 8.96, 8.21], [1.135, 2.116, 11.228], [5.888, 10.45, 13.019], [3.936, 0.042, 14.844], [7.643, 8.936, 15.518], [2.059, 4.35, 23.409], [9.056, 4.344, 23.415], [0.307, 0.209, 23.117], [0.313, 6.934, 24.51], [10.27, 5.845, 20.567], [7.224, 5.805, 17.661], [7.31, 5.459, 23.13], [8.939, 4.469, 17.529], [7.31, 0.21, 23.124], [5.562, 5.79, 24.941], [0.292, 2.93, 22.926], [3.809, 1.681, 24.51], [0.665, 9.988, 19.248], [2.057, 0.541, 24.927], [3.954, 1.542, 18.971], [5.556, 2.978, 24.894], [2.058, 1.77, 20.55], [2.068, 8.234, 24.873], [3.826, 8.183, 22.921], [0.304, 1.682, 24.509], [9.286, 4.211, 21.323], [3.817, 6.936, 24.509], [5.655, 7.122, 19.795], [9.063, 8.231, 24.887], [2.383, 9.456, 20.964], [2.063, 5.794, 24.933], [2.051, 2.98, 24.876], [5.563, 9.596, 23.405], [0.176, 2.668, 20.867], [9.059, 0.536, 24.935], [3.812, 0.21, 23.115], [5.567, 8.232, 24.885], [7.17, 2.581, 20.842], [7.182, 8.313, 20.782], [5.562, 4.345, 23.418], [4.282, 2.1, 16.25], [4.186, 0.318, 20.661], [10.284, 5.13, 18.789], [5.609, 2.229, 17.78], [5.554, 0.535, 24.933], [8.951, 1.582, 21.03], [6.021, 4.342, 21.306], [7.306, 1.682, 24.517], [4.664, 9.547, 19.003], [9.058, 9.595, 23.408], [3.318, 5.691, 19.347], [9.066, 5.788, 24.939], [3.817, 2.931, 22.928], [1.477, 4.391, 20.994], [3.814, 5.458, 23.125], [3.186, 3.782, 19.712], [9.187, 2.964, 16.155], [5.494, 1.622, 21.191], [7.03, 1.968, 11.813], [9.05, 2.979, 24.893], [7.305, 2.929, 22.932], [2.061, 9.6, 23.401], [8.226, 6.527, 20.426], [0.309, 5.456, 23.124], [6.563, 5.318, 19.712], [10.333, 1.901, 18.941], [8.88, 0.304, 19.265], [10.234, 2.502, 13.861], [6.709, 5.959, 15.22], [7.871, 3.865, 19.184], [4.139, 7.236, 18.471], [4.81, 5.811, 16.997], [0.307, 8.181, 22.924], [7.315, 6.936, 24.516], [1.764, 1.348, 18.502], [7.316, 8.18, 22.927], [8.632, 4.1, 11.796], [10.119, 6.523, 13.258], [6.394, 3.816, 16.562], [1.961, 7.073, 12.675], [1.003, 5.854, 13.01], [7.163, 9.281, 18.851], [6.191, 5.365, 16.525], [1.51, 8.825, 19.826], [9.396, 5.918, 16.17], [7.187, 1.463, 19.042], [7.808, 3.06, 14.062], [0.644, 7.668, 20.311], [2.408, 8.29, 18.703], [5.505, 8.25, 17.195], [2.084, 3.266, 18.228], [8.694, 7.215, 14.809], [9.042, 2.359, 14.749], [8.675, 0.848, 14.898], [5.173, 3.804, 18.989], [6.145, 4.436, 12.371], [8.751, 9.493, 20.895], [9.155, 10.396, 17.307], [5.949, 0.248, 17.157], [3.239, 1.119, 15.719], [1.896, 2.937, 13.012], [5.601, 9.49, 21.333], [5.86, 9.494, 17.988], [1.032, 4.872, 11.839]]}, "structure_after_r2SCAN": {"cell_angstrom": [10.5, 10.5, 30.0], "elements": "O O O O O O Si Si Si O O O Si O Si Si Si Si O O O O O Si O O O Si O O Si O O O Si O O O Si O O Si O O O O O Si Si O Si O O O O O Si O O Si O Si O Si Si Si O O Si O O O O Hf Hf O Hf Hf O O Hf O O O Hf O O O O O O O Hf O Hf O O O O O Hf Hf O O O Hf Hf Hf O Hf O Hf O O O Hf O Hf O O O O O Hf O O O O O Hf O O Hf O Hf O O O Hf O O Hf Hf O O O O O P O P P O O O O O O O Pa P O O O O O O P Pa O P O", "tags": "1100110000001101000110000111010110110110110000010000101110000101010101111222211212222121212221212122212221121111211212122121111222121111111122121111111111111111111111111111", "positions_angstrom": [[10.225, 8.945, 15.109], [4.07, 5.038, 10.592], [2.245, 6.961, 5.846], [9.739, 0.756, 5.059], [2.693, 0.425, 16.836], [7.881, 10.01, 8.904], [4.377, 3.445, 6.627], [8.325, 4.834, 6.407], [2.793, 5.748, 6.774], [3.972, 4.904, 5.995], [1.731, 2.239, 8.697], [9.006, 8.667, 5.387], [4.321, 10.48, 13.174], [3.768, 9.039, 12.683], [6.05, 4.673, 8.635], [9.141, 10.268, 9.915], [5.438, 9.182, 6.463], [8.047, 7.608, 6.184], [8.058, 1.578, 6.83], [2.387, 1.937, 14.929], [3.6, 7.572, 10.488], [2.16, 9.079, 7.596], [0.265, 2.458, 6.636], [9.608, 6.411, 8.418], [4.755, 3.789, 8.187], [7.249, 4.098, 9.631], [1.585, 4.99, 14.196], [6.862, 0.376, 11.716], [3.973, 8.956, 5.788], [3.779, 3.971, 12.942], [6.451, 1.424, 6.707], [9.774, 1.21, 9.618], [4.651, 6.513, 12.648], [10.213, 9.863, 7.266], [8.782, 4.427, 10.188], [10.073, 3.632, 9.617], [1.187, 9.284, 5.189], [5.653, 6.18, 9.106], [4.708, 4.97, 12.121], [9.506, 5.06, 7.52], [9.186, 5.992, 9.921], [3.521, 7.569, 12.13], [5.422, 9.258, 8.106], [1.712, 4.614, 7.246], [3.032, 2.526, 6.513], [6.487, 8.022, 6.057], [5.645, 2.652, 5.995], [4.091, 6.347, 9.54], [9.346, 2.083, 5.97], [3.34, 6.514, 8.086], [2.411, 8.58, 6.06], [6.914, 4.845, 7.254], [3.502, 1.216, 12.582], [8.411, 7.38, 7.793], [10.472, 9.312, 9.688], [8.358, 10.222, 11.399], [0.465, 2.292, 9.792], [0.404, 7.352, 8.19], [8.251, 6.157, 5.47], [1.647, 2.975, 7.268], [6.047, 0.08, 5.904], [9.148, 10.006, 15.768], [5.942, 1.275, 8.24], [7.432, 3.375, 12.482], [10.173, 9.781, 5.645], [6.282, 10.342, 8.951], [8.738, 3.546, 5.486], [5.872, 10.448, 10.497], [0.667, 8.96, 8.21], [1.154, 2.122, 11.228], [5.969, 10.454, 13.004], [4.066, 0.02, 14.817], [7.882, 8.971, 15.535], [2.344, 4.358, 23.366], [9.341, 4.352, 23.372], [0.592, 0.216, 23.074], [0.598, 6.941, 24.467], [10.55, 5.885, 20.543], [7.482, 5.807, 17.63], [7.596, 5.467, 23.087], [9.209, 4.495, 17.53], [7.596, 0.218, 23.081], [5.847, 5.798, 24.898], [0.577, 2.938, 22.883], [4.094, 1.688, 24.467], [0.921, 10.033, 19.226], [2.342, 0.548, 24.884], [4.221, 1.541, 18.936], [5.841, 2.986, 24.851], [2.321, 1.828, 20.514], [2.353, 8.241, 24.83], [4.112, 8.19, 22.878], [0.589, 1.69, 24.466], [9.563, 4.238, 21.28], [4.102, 6.943, 24.466], [5.943, 7.157, 19.746], [9.348, 8.238, 24.844], [2.648, 9.49, 20.927], [2.348, 5.801, 24.89], [2.336, 2.988, 24.833], [5.848, 9.603, 23.362], [0.442, 2.706, 20.838], [9.344, 0.543, 24.892], [4.097, 0.218, 23.072], [5.852, 8.24, 24.842], [7.448, 2.608, 20.804], [7.47, 8.335, 20.738], [5.847, 4.352, 23.374], [4.511, 2.08, 16.2], [4.48, 0.33, 20.631], [10.555, 5.172, 18.763], [5.847, 2.232, 17.75], [5.839, 0.543, 24.89], [9.231, 1.602, 20.978], [6.29, 4.364, 21.268], [7.592, 1.689, 24.474], [4.958, 9.574, 18.964], [9.343, 9.602, 23.365], [3.651, 5.74, 19.366], [9.351, 5.796, 24.896], [4.102, 2.939, 22.885], [1.754, 4.431, 20.951], [4.1, 5.465, 23.082], [3.468, 3.823, 19.701], [9.364, 3.007, 16.102], [5.778, 1.643, 21.147], [7.076, 1.975, 11.784], [9.335, 2.986, 24.85], [7.59, 2.936, 22.889], [2.346, 9.607, 23.358], [8.502, 6.547, 20.396], [0.594, 5.464, 23.081], [6.827, 5.352, 19.688], [10.598, 1.968, 18.888], [9.154, 0.34, 19.23], [10.381, 2.554, 13.818], [6.977, 5.989, 15.207], [8.146, 3.895, 19.155], [4.404, 7.282, 18.437], [5.064, 5.842, 16.962], [0.592, 8.189, 22.881], [7.6, 6.943, 24.473], [2.019, 1.401, 18.487], [7.602, 8.187, 22.884], [8.683, 4.097, 11.771], [10.25, 6.472, 13.271], [6.603, 3.833, 16.516], [2.061, 7.047, 12.669], [1.132, 5.806, 13.001], [7.458, 9.304, 18.793], [6.438, 5.377, 16.504], [1.773, 8.868, 19.788], [9.639, 5.982, 16.176], [7.454, 1.495, 18.998], [7.93, 3.042, 14.033], [0.911, 7.706, 20.262], [2.675, 8.343, 18.666], [5.787, 8.27, 17.152], [2.396, 3.31, 18.2], [8.905, 7.259, 14.836], [9.19, 2.391, 14.712], [8.861, 0.872, 14.853], [5.451, 3.807, 18.963], [6.212, 4.421, 12.378], [9.03, 9.519, 20.842], [9.453, 10.455, 17.254], [6.231, 0.265, 17.109], [3.433, 1.132, 15.698], [2.012, 2.89, 12.979], [5.892, 9.506, 21.291], [6.146, 9.512, 17.943], [1.15, 4.835, 11.826]]}, "run_times": ["melt and quench of 2 cells with the learned potential PET-MAD, 64 runs (172 atoms): 2,131 to 17,304 s each on 4 vCPUs (AMD EPYC, Intel Xeon).", "r²SCAN relaxation, 128 runs (172 atoms): 285 to 2,963 s each on 16 vCPUs (AMD EPYC, Intel Xeon).", "HSE06 single point, 4 runs (172 atoms): 396 to 627 s each on 16 vCPUs (AMD EPYC)."]}